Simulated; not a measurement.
{"formula": "Ge7Si25", "space_group": "P1", "property": "orbital make-up of the electronic states", "method": {"name": "r²SCAN, with Löwdin's projections of the states", "program": "our DFT code", "known_error": "In our tests on 61 crystals, our DFT code and VASP agreed within 0.05 eV on a centre and 1 point on a share nine times in ten, but another choice of orbitals often changes a share by 10 to 60% of itself, and typically moves a centre by 0.1 eV, or by 0.3 for an early metal's d and 0.7 for a metal's p."}, "notes": ["Our DFT code projects the states on free atoms' orbitals, made orthogonal by Löwdin's method, and our own script averages over energy, so counts and shares are approximate.", "A shell's centre is the mean energy of the middle 80% of its filled states, over all its element's atoms, and its marks are the means around their 10% and 90% points. Its count includes its share of the bonds, so a formally empty shell has one too.", "Energies are from the valence-band top, and states are counted down to −17 eV. A shell may have gaps between its marks, so its centre is a mean and needn't be a level. Weight in a distant band can pull a mark far out, and the centre too.", "The shares of the highest filled and the lowest empty state are means over any states that are degenerate with them. Those within 0.3 eV can differ, since a flatter band nearby can outweigh that state.", "The rest of the states lies in shells that aren't named, such as most elements' outer s, or in no orbital, as between the atoms."], "structure": {"cell": {"a": 6.721, "b": 6.721, "c": 15.522, "alpha": 89.99, "beta": 90.01, "gamma": 70.53}, "sites": [["Ge", "1a", 0, 0, 0], ["Ge", "1a", 0.0003, 0.5004, 0.1248], ["Ge", "1a", 0.3724, 0.8729, 0.7514], ["Ge", "1a", 0.3788, 0.8723, 0.2521], ["Ge", "1a", 0.8711, 0.3775, 0.2544], ["Ge", "1a", 0.8728, 0.3721, 0.751], ["Ge", "1a", 0.995, 0.9949, 0.2534], ["Si", "1a", -0.0002, 0.4998, 0.3804], ["Si", "1a", -0.0005, 0.4993, 0.625], ["Si", "1a", -0.0003, 0.4998, 0.8767], ["Si", "1a", 0.3732, 0.3736, 0.3782], ["Si", "1a", 0.373, 0.3731, 0.6259], ["Si", "1a", 0.3731, 0.3735, 0.8771], ["Si", "1a", 0.3728, 0.8734, 0.5022], ["Si", "1a", 0.3786, 0.8727, 0.0013], ["Si", "1a", 0.3792, 0.3729, 0.1258], ["Si", "1a", 0.4952, 0.4952, 0.2525], ["Si", "1a", 0.4948, 0.4947, 0.7514], ["Si", "1a", 0.5003, 0.0002, 0.1249], ["Si", "1a", 0.4997, -0.0002, 0.3795], ["Si", "1a", 0.4994, -0.0005, 0.625], ["Si", "1a", 0.4999, -0.0003, 0.8775], ["Si", "1a", 0.5001, 0.4999, 0.0009], ["Si", "1a", 0.4995, 0.4994, 0.5021], ["Si", "1a", 0.8706, 0.8769, 0.1257], ["Si", "1a", 0.8716, 0.3773, 0.9991], ["Si", "1a", 0.8721, 0.8718, 0.3808], ["Si", "1a", 0.8722, 0.8717, 0.8747], ["Si", "1a", 0.8732, 0.3726, 0.5026], ["Si", "1a", 0.8727, 0.8725, 0.6259], ["Si", "1a", 0.9947, 0.9946, 0.7506], ["Si", "1a", 0.9994, 0.9993, 0.503]], "relaxed_in": "r²SCAN", "starting_structure": "a calculated one from the Open Quantum Materials Database"}, "values": {"filled_shells": {"Ge 4s": {"electrons_per_atom": 1.3, "centre_eV": -9.32, "lower_mark_eV": -11.8, "upper_mark_eV": -5.1}, "Ge 4p": {"electrons_per_atom": 2.8, "centre_eV": -3.6, "lower_mark_eV": -8.7, "upper_mark_eV": -1.2}, "Si 3p": {"electrons_per_atom": 2.8, "centre_eV": -3.79, "lower_mark_eV": -8.7, "upper_mark_eV": -1.4}}, "shares_within_0.3_eV_of_the_valence_band_top_percent": {"Si 3p": 68, "Ge 4p": 29, "the rest": 4}, "shares_within_0.3_eV_of_the_conduction_band_bottom_percent": {"Si 3p": 46, "Ge 4p": 11, "Ge 4s": 10, "the rest": 33}, "shares_of_the_highest_filled_state_percent": {"Si 3p": 62, "Ge 4p": 35, "the rest": 3}, "shares_of_the_lowest_empty_state_percent": {"Si 3p": 45, "Ge 4s": 17, "Ge 4p": 8, "the rest": 30}}, "ground_state": {"method": "r²SCAN", "program": "our DFT code", "energy_above_hull_meV_per_atom": 6, "magnetic_order": "none"}, "notes_on_the_results": {"notes": ["The remaining notes are on the crystal's structure and ground state.", "At its size, the gap in r²SCAN is typically 20 to 40% too narrow, by our tests, and can be under half the real one."]}, "run_times": {"this_property": ["Our DFT code, r²SCAN single point with density of states (32 atoms, 75 k-points, 324-point k-mesh for the density of states): 2.9 min on 16 vCPUs (AMD EPYC)."]}}